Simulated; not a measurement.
{"series": "Core levels of the products of the adsorption of SiH2Cl2 on bare oxides", "what_changes": "the oxide", "about": "These values are gathered from the members' own records, and the series may have further members that aren't given here. A pair of members is compared in the methods that have both. The methods disagree on it if two put it in opposite orders, each by more than any stated margin, and it's otherwise too close to tell if one is within that margin. Signs are counted likewise. A percentage is null where the mean size is within the margin. Agreement between methods doesn't show that they're right.", "quantities": [{"quantity": "Si 2p3/2 binding energy from the clean face's vacuum level, in eV", "methods_and_checks": ["Plane-wave PAW DFT in VASP 6.6.1, as the difference of total energies with and without a core hole, corrected on a surface for the hole's periodic images. Each functional takes the same structure, which r²SCAN+rVV10 in our DFT code relaxed, mostly from a learned potential's proposal. Each element's binding energies are tied to one measured line, so the functionals' agreement on their size shows little, and it's their changes between members that test them. The runs have a frozen core, and on our test molecules r²SCAN's 2p shifts of Al, Si, P and S were on average 6 to 7% larger than all-electron PySCF's, by up to 0.6 eV, and some metals' were off by as large a share or more. A small shift whose initial- and final-state parts nearly cancel can be off by a larger one. A member with unlike atoms of an element gives the sort that its note names. Unless the quantity names an element, that atom can be of another element from one member to the next, as the one that binds comes first. Outside metals each face has its own zero, its vacuum level, so a change of binding energy between faces includes that of their potentials, and spectra wouldn't show it as it stands. Members can differ in their site and coverage, and their own records have the known errors."], "members": [{"member": "bare α-Al₂O₃(0001)", "note": "2p3/2 of Si in SiH2, bonded to 2 H, and to 3 O of the surface; its sort is unchecked against measurements", "r²SCAN": 106.58, "HSE06": 106.61, "PBEsol": 106.43}, {"member": "bare anatase TiO₂(101)", "note": "2p3/2 of Si in ClH2Si, bonded to 2 H and Cl, and to O of the surface; its sort is unchecked against measurements", "r²SCAN": 107.24, "HSE06": 107.36, "PBEsol": 107.08}, {"member": "bare Cu₂O(111)", "note": "2p3/2 of Si in ClH2Si, bonded to 2 H and Cl, and to O of the surface; its own record has a doubt; its sort is unchecked against measurements. Its energy was slow to settle, probably as electrons drifted into a level that the hole pulls down, so every functional's value may include some or all of that transfer.", "r²SCAN": 107.38, "HSE06": 107.55, "PBEsol": 107.22}, {"member": "bare β-Ga₂O₃(010)", "note": "2p3/2 of Si in SiH2, bonded to 2 H, and to 2 O of the surface; its sort is unchecked against measurements", "r²SCAN": 107.95, "HSE06": 108.0, "PBEsol": 107.77}, {"member": "bare monoclinic ZrO₂(-111)", "note": "2p3/2 of Si in ClH2Si, bonded to 2 H and Cl, and to O of the surface; its sort is unchecked against measurements", "r²SCAN": 107.26, "HSE06": 107.36, "PBEsol": 107.11}, {"member": "bare bixbyite In₂O₃(111)", "note": "2p3/2 of Si in ClH2Si, bonded to 2 H and Cl, and to O of the surface; its sort is unchecked against measurements", "r²SCAN": 107.71, "HSE06": 107.76, "PBEsol": 107.54}, {"member": "bare hexagonal La₂O₃(0001)", "note": "2p3/2 of Si in ClH2Si, bonded to 2 H and Cl, and to O of the surface; its own record has a doubt; its sort is unchecked against measurements. Its energy was slow to settle, as La₂O₃'s is without a hole too.", "r²SCAN": 106.46, "HSE06": 106.56, "PBEsol": 106.31}], "agreement": {"margin": 0.1, "all methods": {"on_each_member's_sign": {"agree": 7, "disagree": 0}, "on_each_pair's_order": {"agree": 19, "disagree": 0, "too_close_to_tell": 2}}, "HSE06 against r²SCAN": {"on_each_member's_sign": {"agree": 7, "disagree": 0}, "on_each_pair's_order": {"agree": 19, "disagree": 0, "too_close_to_tell": 2}, "mean_difference": 0.0886, "mean_absolute_difference_as_percent_of_the_mean_size": 0.1, "mean_absolute_difference_in_changes_between_members_as_percent_of_their_mean_size": 8.9}, "PBEsol against r²SCAN": {"on_each_member's_sign": {"agree": 7, "disagree": 0}, "on_each_pair's_order": {"agree": 20, "disagree": 0, "too_close_to_tell": 1}, "mean_difference": -0.16, "mean_absolute_difference_as_percent_of_the_mean_size": 0.1, "mean_absolute_difference_in_changes_between_members_as_percent_of_their_mean_size": 2.0}}}, {"quantity": "shift from free SiH2Cl2's Si bonded to 2 H and 2 Cl, in eV", "methods_and_checks": ["Plane-wave PAW DFT in VASP 6.6.1, as the difference of total energies with and without a core hole, corrected on a surface for the hole's periodic images. Each functional takes the same structure, which r²SCAN+rVV10 in our DFT code relaxed, mostly from a learned potential's proposal. Each element's binding energies are tied to one measured line, so the functionals' agreement on their size shows little, and it's their changes between members that test them. The runs have a frozen core, and on our test molecules r²SCAN's 2p shifts of Al, Si, P and S were on average 6 to 7% larger than all-electron PySCF's, by up to 0.6 eV, and some metals' were off by as large a share or more. A small shift whose initial- and final-state parts nearly cancel can be off by a larger one. A member with unlike atoms of an element gives the sort that its note names. Unless the quantity names an element, that atom can be of another element from one member to the next, as the one that binds comes first. Outside metals each face has its own zero, its vacuum level, so a change of binding energy between faces includes that of their potentials, and spectra wouldn't show it as it stands. Members can differ in their site and coverage, and their own records have the known errors."], "members": [{"member": "bare α-Al₂O₃(0001)", "note": "2p3/2 of Si in SiH2, bonded to 2 H, and to 3 O of the surface; counted from free SiH2Cl2's Si bonded to 2 H and 2 Cl; its sort is unchecked against measurements", "r²SCAN": -2.27, "HSE06": -2.27, "PBEsol": -2.3}, {"member": "bare anatase TiO₂(101)", "note": "2p3/2 of Si in ClH2Si, bonded to 2 H and Cl, and to O of the surface; counted from free SiH2Cl2's Si bonded to 2 H and 2 Cl; its sort is unchecked against measurements", "r²SCAN": -1.6, "HSE06": -1.53, "PBEsol": -1.66}, {"member": "bare Cu₂O(111)", "note": "2p3/2 of Si in ClH2Si, bonded to 2 H and Cl, and to O of the surface; counted from free SiH2Cl2's Si bonded to 2 H and 2 Cl; its own record has a doubt; its sort is unchecked against measurements. Its energy was slow to settle, probably as electrons drifted into a level that the hole pulls down, so every functional's value may include some or all of that transfer.", "r²SCAN": -1.46, "HSE06": -1.34, "PBEsol": -1.52}, {"member": "bare β-Ga₂O₃(010)", "note": "2p3/2 of Si in SiH2, bonded to 2 H, and to 2 O of the surface; counted from free SiH2Cl2's Si bonded to 2 H and 2 Cl; its sort is unchecked against measurements", "r²SCAN": -0.9, "HSE06": -0.88, "PBEsol": -0.97}, {"member": "bare monoclinic ZrO₂(-111)", "note": "2p3/2 of Si in ClH2Si, bonded to 2 H and Cl, and to O of the surface; counted from free SiH2Cl2's Si bonded to 2 H and 2 Cl; its sort is unchecked against measurements", "r²SCAN": -1.59, "HSE06": -1.53, "PBEsol": -1.63}, {"member": "bare bixbyite In₂O₃(111)", "note": "2p3/2 of Si in ClH2Si, bonded to 2 H and Cl, and to O of the surface; counted from free SiH2Cl2's Si bonded to 2 H and 2 Cl; its sort is unchecked against measurements", "r²SCAN": -1.14, "HSE06": -1.12, "PBEsol": -1.2}, {"member": "bare hexagonal La₂O₃(0001)", "note": "2p3/2 of Si in ClH2Si, bonded to 2 H and Cl, and to O of the surface; counted from free SiH2Cl2's Si bonded to 2 H and 2 Cl; its own record has a doubt; its sort is unchecked against measurements. Its energy was slow to settle, as La₂O₃'s is without a hole too.", "r²SCAN": -2.38, "HSE06": -2.32, "PBEsol": -2.42}], "agreement": {"margin": 0.1, "all methods": {"on_each_member's_sign": {"agree": 7, "disagree": 0}, "on_each_pair's_order": {"agree": 19, "disagree": 0, "too_close_to_tell": 2}}, "HSE06 against r²SCAN": {"on_each_member's_sign": {"agree": 7, "disagree": 0}, "on_each_pair's_order": {"agree": 19, "disagree": 0, "too_close_to_tell": 2}, "mean_difference": 0.05, "mean_absolute_difference_as_percent_of_the_mean_size": 3.1, "mean_absolute_difference_in_changes_between_members_as_percent_of_their_mean_size": 7.3}, "PBEsol against r²SCAN": {"on_each_member's_sign": {"agree": 7, "disagree": 0}, "on_each_pair's_order": {"agree": 20, "disagree": 0, "too_close_to_tell": 1}, "mean_difference": -0.0514, "mean_absolute_difference_as_percent_of_the_mean_size": 3.2, "mean_absolute_difference_in_changes_between_members_as_percent_of_their_mean_size": 2.6}}}, {"quantity": "Cl 2p3/2 binding energy from the clean face's vacuum level, in eV", "methods_and_checks": ["Plane-wave PAW DFT in VASP 6.6.1, as the difference of total energies with and without a core hole, corrected on a surface for the hole's periodic images. Each functional takes the same structure, which r²SCAN+rVV10 in our DFT code relaxed, mostly from a learned potential's proposal. Each element's binding energies are tied to one measured line, so the functionals' agreement on their size shows little, and it's their changes between members that test them. The runs have a frozen core, and on our test molecules r²SCAN's 2p shifts of Al, Si, P and S were on average 6 to 7% larger than all-electron PySCF's, by up to 0.6 eV, and some metals' were off by as large a share or more. A small shift whose initial- and final-state parts nearly cancel can be off by a larger one. A member with unlike atoms of an element gives the sort that its note names. Unless the quantity names an element, that atom can be of another element from one member to the next, as the one that binds comes first. Outside metals each face has its own zero, its vacuum level, so a change of binding energy between faces includes that of their potentials, and spectra wouldn't show it as it stands. Members can differ in their site and coverage, and their own records have the known errors."], "members": [{"member": "bare α-Al₂O₃(0001)", "note": "2p3/2 of Cl, bonded to Al of the surface; the mean of 1 at 202.83 and 1 at 203.40 in r²SCAN; its sort is unchecked against measurements", "r²SCAN": 203.12, "HSE06": 203.08, "PBEsol": 203.2}, {"member": "bare anatase TiO₂(101)", "note": "2p3/2 of Cl, bonded to Ti of the surface; its sort is unchecked against measurements", "r²SCAN": 203.29, "HSE06": 203.36, "PBEsol": 203.34}, {"member": "bare Cu₂O(111)", "note": "2p3/2 of Cl, bonded to Cu of the surface; its own record has a doubt; its sort is unchecked against measurements", "r²SCAN": 203.35, "HSE06": 203.33, "PBEsol": 203.44}, {"member": "bare β-Ga₂O₃(010)", "note": "2p3/2 of Cl, bonded to 2 Ga of the surface; its sort is unchecked against measurements", "r²SCAN": 205.54, "HSE06": 205.57, "PBEsol": 205.53}, {"member": "bare monoclinic ZrO₂(-111)", "note": "2p3/2 of Cl, bonded to 2 Zr of the surface; its sort is unchecked against measurements", "r²SCAN": 203.3, "HSE06": 203.32, "PBEsol": 203.38}, {"member": "bare bixbyite In₂O₃(111)", "note": "2p3/2 of Cl, bonded to 2 In of the surface; its sort is unchecked against measurements", "r²SCAN": 203.38, "HSE06": 203.34, "PBEsol": 203.4}, {"member": "bare hexagonal La₂O₃(0001)", "note": "2p3/2 of Cl, bonded to 2 La of the surface; its own record has a doubt; its sort is unchecked against measurements. Its energy was slow to settle, as La₂O₃'s is without a hole too.", "r²SCAN": 202.41, "HSE06": 202.44, "PBEsol": 202.49}], "agreement": {"margin": 0.1, "all methods": {"on_each_member's_sign": {"agree": 7, "disagree": 0}, "on_each_pair's_order": {"agree": 15, "disagree": 0, "too_close_to_tell": 6}}, "HSE06 against r²SCAN": {"on_each_member's_sign": {"agree": 7, "disagree": 0}, "on_each_pair's_order": {"agree": 15, "disagree": 0, "too_close_to_tell": 6}, "mean_difference": 0.00714, "mean_absolute_difference_as_percent_of_the_mean_size": 0.0, "mean_absolute_difference_in_changes_between_members_as_percent_of_their_mean_size": 5.2}, "PBEsol against r²SCAN": {"on_each_member's_sign": {"agree": 7, "disagree": 0}, "on_each_pair's_order": {"agree": 15, "disagree": 0, "too_close_to_tell": 6}, "mean_difference": 0.0557, "mean_absolute_difference_as_percent_of_the_mean_size": 0.0, "mean_absolute_difference_in_changes_between_members_as_percent_of_their_mean_size": 4.5}}}, {"quantity": "shift from free SiH2Cl2's Cl bonded to Si, in eV", "methods_and_checks": ["Plane-wave PAW DFT in VASP 6.6.1, as the difference of total energies with and without a core hole, corrected on a surface for the hole's periodic images. Each functional takes the same structure, which r²SCAN+rVV10 in our DFT code relaxed, mostly from a learned potential's proposal. Each element's binding energies are tied to one measured line, so the functionals' agreement on their size shows little, and it's their changes between members that test them. The runs have a frozen core, and on our test molecules r²SCAN's 2p shifts of Al, Si, P and S were on average 6 to 7% larger than all-electron PySCF's, by up to 0.6 eV, and some metals' were off by as large a share or more. A small shift whose initial- and final-state parts nearly cancel can be off by a larger one. A member with unlike atoms of an element gives the sort that its note names. Unless the quantity names an element, that atom can be of another element from one member to the next, as the one that binds comes first. Outside metals each face has its own zero, its vacuum level, so a change of binding energy between faces includes that of their potentials, and spectra wouldn't show it as it stands. Members can differ in their site and coverage, and their own records have the known errors."], "members": [{"member": "bare α-Al₂O₃(0001)", "note": "2p3/2 of Cl, bonded to Al of the surface; the mean of 1 at -3.63 and 1 at -3.05 in r²SCAN; counted from free SiH2Cl2's Cl bonded to Si; its sort is unchecked against measurements", "r²SCAN": -3.34, "HSE06": -3.35, "PBEsol": -3.26}, {"member": "bare anatase TiO₂(101)", "note": "2p3/2 of Cl, bonded to Ti of the surface; counted from free SiH2Cl2's Cl bonded to Si; its sort is unchecked against measurements", "r²SCAN": -3.16, "HSE06": -3.07, "PBEsol": -3.11}, {"member": "bare Cu₂O(111)", "note": "2p3/2 of Cl, bonded to Cu of the surface; counted from free SiH2Cl2's Cl bonded to Si; its own record has a doubt; its sort is unchecked against measurements", "r²SCAN": -3.1, "HSE06": -3.1, "PBEsol": -3.02}, {"member": "bare β-Ga₂O₃(010)", "note": "2p3/2 of Cl, bonded to 2 Ga of the surface; counted from free SiH2Cl2's Cl bonded to Si; its sort is unchecked against measurements", "r²SCAN": -0.92, "HSE06": -0.86, "PBEsol": -0.93}, {"member": "bare monoclinic ZrO₂(-111)", "note": "2p3/2 of Cl, bonded to 2 Zr of the surface; counted from free SiH2Cl2's Cl bonded to Si; its sort is unchecked against measurements", "r²SCAN": -3.15, "HSE06": -3.11, "PBEsol": -3.08}, {"member": "bare bixbyite In₂O₃(111)", "note": "2p3/2 of Cl, bonded to 2 In of the surface; counted from free SiH2Cl2's Cl bonded to Si; its sort is unchecked against measurements", "r²SCAN": -3.08, "HSE06": -3.1, "PBEsol": -3.05}, {"member": "bare hexagonal La₂O₃(0001)", "note": "2p3/2 of Cl, bonded to 2 La of the surface; counted from free SiH2Cl2's Cl bonded to Si; its own record has a doubt; its sort is unchecked against measurements. Its energy was slow to settle, as La₂O₃'s is without a hole too.", "r²SCAN": -4.04, "HSE06": -4.0, "PBEsol": -3.97}], "agreement": {"margin": 0.1, "all methods": {"on_each_member's_sign": {"agree": 7, "disagree": 0}, "on_each_pair's_order": {"agree": 15, "disagree": 0, "too_close_to_tell": 6}}, "HSE06 against r²SCAN": {"on_each_member's_sign": {"agree": 7, "disagree": 0}, "on_each_pair's_order": {"agree": 15, "disagree": 0, "too_close_to_tell": 6}, "mean_difference": 0.0286, "mean_absolute_difference_as_percent_of_the_mean_size": 1.3, "mean_absolute_difference_in_changes_between_members_as_percent_of_their_mean_size": 5.1}, "PBEsol against r²SCAN": {"on_each_member's_sign": {"agree": 7, "disagree": 0}, "on_each_pair's_order": {"agree": 15, "disagree": 0, "too_close_to_tell": 6}, "mean_difference": 0.0529, "mean_absolute_difference_as_percent_of_the_mean_size": 1.9, "mean_absolute_difference_in_changes_between_members_as_percent_of_their_mean_size": 3.9}}}, {"quantity": "shift from the substrate's own line, of a surface atom that the species has changed, in eV", "methods_and_checks": ["Plane-wave PAW DFT in VASP 6.6.1, as the difference of total energies with and without a core hole, corrected on a surface for the hole's periodic images. Each functional takes the same structure, which r²SCAN+rVV10 in our DFT code relaxed, mostly from a learned potential's proposal. Each element's binding energies are tied to one measured line, so the functionals' agreement on their size shows little, and it's their changes between members that test them. The runs have a frozen core, and on our test molecules r²SCAN's 2p shifts of Al, Si, P and S were on average 6 to 7% larger than all-electron PySCF's, by up to 0.6 eV, and some metals' were off by as large a share or more. A small shift whose initial- and final-state parts nearly cancel can be off by a larger one. A member with unlike atoms of an element gives the sort that its note names. Unless the quantity names an element, that atom can be of another element from one member to the next, as the one that binds comes first. Outside metals each face has its own zero, its vacuum level, so a change of binding energy between faces includes that of their potentials, and spectra wouldn't show it as it stands. Members can differ in their site and coverage, and their own records have the known errors."], "members": [{"member": "bare α-Al₂O₃(0001)", "note": "1s of surface O bonded to 2 Al, and to Si of the species; its sort is unchecked against measurements", "r²SCAN": 1.24, "HSE06": 1.24, "PBEsol": 1.17}, {"member": "bare anatase TiO₂(101)", "note": "2p3/2 of surface Ti bonded to 5 O, and to Cl of the species; the mean of 1 at -0.10 and 1 at 0.14 in r²SCAN; its own record has a doubt; its sort is unchecked against measurements. At least one line's energy was slow to settle, probably as electrons drifted into a level that the hole pulls down, so every functional's value may include some or all of that transfer.", "PBEsol": 0.01}, {"member": "bare Cu₂O(111)", "note": "2p3/2 of surface Cu bonded to O, and to Cl of the species; the mean of 1 at 0.34 and 1 at 0.33 in r²SCAN; its own record has a doubt; its sort is unchecked against measurements", "r²SCAN": 0.34, "HSE06": 0.37, "PBEsol": 0.33}, {"member": "bare β-Ga₂O₃(010)", "note": "2p3/2 of surface Ga bonded to 3 O, and to Cl of the species; its sort is unchecked against measurements", "r²SCAN": 0.68, "HSE06": 0.67, "PBEsol": 0.67}, {"member": "bare monoclinic ZrO₂(-111)", "note": "3d5/2 of surface Zr bonded to 6 O, and to Cl of the species; its sort is unchecked against measurements", "r²SCAN": 0.07, "HSE06": 0.07, "PBEsol": 0.06}, {"member": "bare bixbyite In₂O₃(111)", "note": "3d5/2 of surface In bonded to 5 O, and to Cl of the species; its sort is unchecked against measurements", "r²SCAN": -0.03, "HSE06": -0.05}, {"member": "bare hexagonal La₂O₃(0001)", "note": "1s of surface O bonded to 3 La, and to Si of the species; its own record has a doubt; its sort is unchecked against measurements. Its energy was slow to settle, as La₂O₃'s is without a hole too.", "r²SCAN": 2.37, "HSE06": 2.43, "PBEsol": 2.15}]}]}